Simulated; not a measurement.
{"formula": "Rb2Ti(IO3)6", "space_group": "R-3", "property": "lattice thermal conductivity", "of": {"temperature_K": 600}, "method": {"name": "the phonons' Boltzmann equation with three-phonon, four-phonon and isotope scattering, and wave-like tunnelling between branches, on forces from r²SCAN", "program": "The DFT code, phono3py 4.13 and FourPhonon 1.3, with our own scripts for the force constants", "known_error": "In our test of r²SCAN near 300 K on 7 crystals with such strongly damped phonons, it was typically a factor of 1.4 from the measured value, and mostly too low."}, "notes": ["The conductivity is a mean over directions, for the perfect lattice as it is at 0 K, whether or not that survives to this temperature.", "The force constants were fitted to the forces in 52 randomly displaced supercells, with Born charges found by perturbation theory with r²SCAN.", "The strongest bonds set the cubic forces' share, which says little of a loosely held atom.", "The carriers' medians are weighted by the heat that each mode carries, and that of the free path needn't be the product of the other two. These medians follow whichever modes still carry the heat, so more scattering can raise them.", "Branches are counted from the lowest at each wavevector.", "The phonons' mesh has 375 wavevectors, and a listed mode's share of the heat is that of all its equivalent wavevectors together. The modes nearest Γ also stand for the longer waves that the mesh misses, so their shares, and those of the lowest frequencies, depend on the mesh. The four-phonon rates are sampled at random, so the lifetime and share of a mode that is scattered mostly that way can be far off.", "Tunnelling between branches is in the conductivity, and is left out of the shares of the heat and of the medians.", "An element's sites are numbered in the order in which the structure lists them.", "Wavevectors q are in the reciprocal axes of the conventional cell.", "The values leave out spin–orbit coupling.", "The remaining notes are on the crystal's structure and ground state.", "In a wide-gap oxide of Ti, V, Nb, Ta, Mo or W, the gap in r²SCAN is typically 0 to 15% below the measured edge of absorption, by our tests."], "caution": "Some of these results are doubtful; see the notes after them.", "structure": {"cell": {"a": 11.476, "c": 11.471}, "sites": [["Rb", "6c", 0, 0, 0.3316], ["Ti", "3a", 0, 0, 0], ["I", "18f", 0.0194, 0.4035, 0.7761], ["O", "18f", 0.0443, 0.5736, 0.3612], ["O", "18f", 0.0569, 0.1542, 0.1037], ["O", "18f", 0.0634, 0.5408, 0.1235]], "relaxed_in": "r²SCAN", "starting_structure": "a measured one from the Crystallography Open Database"}, "values": {"conductivity_W_per_m_K": 0.91, "conductivity_by_axis_W_per_m_K": {"a": 0.91, "b": 0.91, "c": 0.92}, "isotopically_pure_conductivity_W_per_m_K": 0.92, "conductivity_in_100_nm_grains_W_per_m_K": 0.88, "frequency_below_which_heat_is_carried_in_100_nm_grains_cm-1": {"50%": 39, "90%": 319}, "percent_of_heat_by_the_lowest_three_branches_in_100_nm_grains": 64, "lattice_thermal_diffusivity_mm2_per_s": 0.38, "isochoric_heat_capacity_MJ_per_m3_K": 2.38, "heat_carriers": {"median_free_path_nm": 5.5, "median_speed_km_per_s": 1.9, "median_lifetime_ps": 2.8, "percent_of_heat_capacity_that_carries_half_the_heat": 0.64}, "frequency_below_which_heat_is_carried_cm-1": {"50%": 35, "90%": 295}, "percent_of_heat_by_frequency_cm-1": {"0 to 100": 79, "100 to 200": 8, "200 to 300": 3, "300 to 400": 4, "400 to 500": 1, "500 to 600": 0, "600 to 700": 3, "over 700": 2}, "percent_of_heat_by_branch": {"1": 23, "2": 23, "3": 21, "4": 1, "5": 1, "6": 1, "7 to 81": 29}, "modes_that_carry_the_most_heat": [{"branch": 3, "at": "q = (1/5, 0, 0)", "equivalent_wavevectors": 6, "frequency_cm-1": 25, "speed_km_per_s": 3.5, "lifetime_ps": 7.0, "percent_of_heat": 6.4}, {"branch": 2, "at": "q = (1/5, 0, 0)", "equivalent_wavevectors": 6, "frequency_cm-1": 15, "speed_km_per_s": 2.2, "lifetime_ps": 10.0, "percent_of_heat": 3.6}, {"branch": 1, "at": "q = (1/5, 0, 0)", "equivalent_wavevectors": 6, "frequency_cm-1": 13, "speed_km_per_s": 1.9, "lifetime_ps": 13, "percent_of_heat": 3.6}, {"branch": 3, "at": "q = (1/5, 0, 1/5)", "equivalent_wavevectors": 6, "frequency_cm-1": 30, "speed_km_per_s": 3.2, "lifetime_ps": 4.5, "percent_of_heat": 2.9}, {"branch": 3, "at": "q = (0, 1/5, 1/5)", "equivalent_wavevectors": 6, "frequency_cm-1": 30, "speed_km_per_s": 3.2, "lifetime_ps": 4.2, "percent_of_heat": 2.7}, {"branch": 2, "at": "q = (0, 1/5, 1/5)", "equivalent_wavevectors": 6, "frequency_cm-1": 21, "speed_km_per_s": 2.4, "lifetime_ps": 7.4, "percent_of_heat": 2.6}, {"branch": 1, "at": "q = (0, 1/5, 1/5)", "equivalent_wavevectors": 6, "frequency_cm-1": 17, "speed_km_per_s": 2.1, "lifetime_ps": 8.9, "percent_of_heat": 2.5}, {"branch": 3, "at": "q = (0, 0, 1/5)", "equivalent_wavevectors": 2, "frequency_cm-1": 20, "speed_km_per_s": 3.5, "lifetime_ps": 9.0, "percent_of_heat": 2.5}], "heat_capacity_weighted_anharmonic_linewidth_percent_of_frequency": 7.3, "cubic_forces_at_classical_thermal_displacements_percent_of_harmonic": 23, "four_phonon_percent_of_heat_carrying_phonons_scattering": 18, "tunnelling_percent_of_conductivity": 59}, "ground_state": {"method": "r²SCAN", "program": "dft", "energy_above_hull_meV_per_atom": 0, "magnetic_order": "none"}, "notes_on_the_results": {"notes": ["The conductivity would be 11% higher without four-phonon scattering, and unchanged in the relaxation-time approximation.", "Our own correction for the longest sound waves, which phono3py's mesh samples poorly, gives 6% of the conductivity.", "The grains' walls are taken to scatter every phonon. The conductivity in grains includes 0.54 W/(m K) of tunnelling, which was calculated again with the walls' scattering added to the modes' widths.", "Tunnelling isn't calculated again for the mean values without four-phonon scattering and with one isotope of each element, but is held at 0.54 W/(m K).", "By the fitted force constants, the lowest optical mode at Γ is 52 cm⁻¹, moving the atoms mostly perpendicular to c, with 69% of its kinetic energy on I and 31% on O (22% on O2); and the lowest mode of the waves that double the cell, at q = (1/2, 0, 1/2), is 39 cm⁻¹, with 56% of its kinetic energy on I and 37% on O (15% on O3 and 13% on O2). Under 40 cm⁻¹ the fit can be off by tens of cm⁻¹, and can hide a weak instability. A mode can be low because its atoms are heavy, so these shares needn't show which atom is held most loosely.", "At 600 K its phonons are strongly damped. Heat then also shifts their frequencies, which is left out, and can change the value by a third or more.", "A separate calculation of its harmonic spectrum, by frozen waves, found no imaginary mode at its own wavevectors."]}, "run_times": {"this_property": ["Drawing of randomly displaced supercells: 2 s on 4 vCPUs (AMD EPYC).", "r²SCAN single point, 56 runs: from 11 s (81 atoms, 4 k-points) to 64 s (135 atoms, 2×2×2 k-mesh) on 16 vCPUs (AMD EPYC), summing to 22 min.", "r²SCAN DFPT permittivity and Born charges with their ground state (27 atoms, 3×3×3 k-mesh, further k-points of its own for the field's response): 21 s on 16 vCPUs (AMD EPYC).", "phono3py and FourPhonon, phonon Boltzmann transport with three-phonon scattering and randomly sampled four-phonon processes, after a fit of force constants to given forces (27 atoms, 375 three-phonon q-points): 8.2 min on 16 vCPUs (AMD EPYC).", "Together these used 8.1 vCPU-hours."]}}